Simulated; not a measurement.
{"formula": "Sr3SiH2", "space_group": "Cmcm", "property": "band gap", "method": {"name": "HSE06, without phonons or spin–orbit coupling, but for the values that name the coupling", "program": "dft", "known_error": "In our tests on 27 semiconductors to which it gave under 1 eV, HSE06 missed the measured gap by 0.2 eV on average."}, "values": {"band_gap_eV": 0.79, "gap_type": "direct", "valence_top_at": "Γ", "conduction_bottom_at": "Γ", "least_direct_gap_eV": 0.79, "band_gap_with_spin_orbit_eV": 0.79}, "structure": {"cell": {"a": 9.322, "b": 12.358, "c": 5.197}, "sites": [["Sr", "4c", 0, 0.1109, 0.25], ["Sr", "8g", 0.1984, 0.3779, 0.25], ["Si", "4c", 0, 0.7098, 0.25], ["H", "8e", 0.1594, 0, 0]], "relaxed_in": "r²SCAN+rVV10", "starting_structure": "a calculated one from the Alexandria database"}, "ground_state": {"method": "r²SCAN+rVV10", "program": "dft", "energy_above_hull_meV_per_atom": 55, "band_gap_eV": 0.59, "magnetic_order": "none"}, "notes_on_the_results": {"notes": ["Spin–orbit coupling doesn't change the gap in r²SCAN on this structure, and so is taken not to change HSE06's."]}, "run_times": {"this_property": ["HSE06 single point with band energies (12 atoms, 54 k-points, bands at 4 k-points): 33 s on 16 vCPUs (Intel Xeon).", "r²SCAN single point, 2 runs (12 atoms): 9 s (32 k-points) and 17 s (120 k-points) on 4 vCPUs (Intel Xeon).", "r²SCAN single point with band energies (12 atoms, 80 k-points, bands at 86 k-points): 9 s on 16 vCPUs (Intel Xeon).", "r²SCAN single point with band energies (12 atoms, 80 k-points, bands at 4 k-points): 15 s on 4 vCPUs (Intel Xeon).", "r²SCAN+SOC single point with band energies (12 atoms, 54 k-points, with a search for the band edges over many further k-points): 8 s on 16 vCPUs (Intel Xeon).", "Together these used 16 vCPU-minutes.", "Of these, the runs added for a study of the band edges with spin–orbit coupling (methods run: r²SCAN, r²SCAN+SOC) used 7.3 vCPU-minutes.", "A calculation may also rest on runs that weren't added for it."]}}